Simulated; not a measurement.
{"formula": "K5NaF6", "space_group": "C2/m", "property": "spin–orbit splittings at the band edges", "method": {"name": "r²SCAN with spin–orbit coupling", "program": "dft", "known_error": "In our tests on 11 semiconductors with no atom heavier than tellurium, r²SCAN's split-off energies were typically 5% under the measured ones (in Carrier and Wei, arXiv:cond-mat/0403409), while its gaps are usually too narrow, and its spin splittings have had only one test against measurement (Sakano et al., arXiv:1205.3005)."}, "notes": ["The bands, and so the gap, were made self-consistent with spin–orbit coupling, with no atom moved.", "The crystal has an inversion, which with time reversal keeps every level twofold, so no band's spins are split.", "The remaining notes are on the crystal's structure and ground state.", "The gap of a halide in r²SCAN is typically 25 to 35% too narrow, by our tests."], "caution": "Some of these results are doubtful; see the notes after them.", "values": {"r²SCAN_gap_without_the_coupling_eV": 6.88, "r²SCAN_gap_with_the_coupling_eV": 6.86, "valence_top_at": "Γ", "conduction_bottom_at": "Γ", "valence_spin_splitting_meV": 0, "valence_spin_splitting_coefficient_α_eV_Å": 0, "conduction_spin_splitting_meV": 0, "conduction_spin_splitting_coefficient_α_eV_Å": 0}, "structure": {"cell": {"a": 6.388, "b": 11.061, "c": 6.37, "beta": 109.56}, "sites": [["K", "2a", 0, 0, 0], ["K", "4g", 0, 0.3328, 0], ["K", "4h", 0, 0.1667, 0.5], ["Na", "2d", 0, 0.5, 0.5], ["F", "4i", 0.2679, 0, 0.7359], ["F", "8j", 0.2364, 0.3435, 0.7394]], "relaxed_in": "r²SCAN", "starting_structure": "a calculated one from the Alexandria database"}, "ground_state": {"method": "r²SCAN", "program": "dft", "energy_above_hull_meV_per_atom": 24, "magnetic_order": "none"}, "notes_on_the_results": {"notes": ["Without the coupling, the valence edge at Γ has three levels within 6.6 meV. With it, the second pair of levels there lies 3.9 meV lower than the first, and the third 64 meV lower. The closest fit to one threefold level has a split-off energy of 62 meV. That doesn't count as a value, since without the coupling another level lies only 105 meV beyond them, and may be among those pairs.", "Without the coupling, the conduction edge isn't a threefold level that lies clear of the other bands, so it gets no split-off energy."]}, "run_times": {"this_property": ["r²SCAN+SOC single point with band energies (12 atoms, 36 k-points, with a search for the band edges over many further k-points): 6 s on 16 vCPUs (AMD EPYC)."]}}